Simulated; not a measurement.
{"formula": "Zr2FePdSb2", "space_group": "I-42d", "property": "Bader charges", "method": {"name": "r²SCAN, with Bader's analysis of the density", "program": "our DFT code", "known_error": "In our tests on over 100 crystals, our DFT code's and VASP's mean charges of an element differed by 0.01 e in the median, and by about 0.3 e at most, in perchlorates, where our DFT code's match a calculation with all the electrons."}, "notes": ["A Bader charge is not an oxidation state: in a salt it's usually smaller, and in an alloy it also counts how the atoms share the space.", "Our own script averages the atoms' charges, and gives any maximum of the density on a bond between two like atoms of a non-metal or metalloid to those atoms.", "The values leave out spin–orbit coupling."], "caution": "The crystal's structure or ground state is in some doubt; see the notes after the results.", "structure": {"cell": {"a": 6.241, "c": 12.358}, "sites": [["Zr", "8d", 0.2376, 0.25, 0.125], ["Fe", "4a", 0, 0, 0], ["Pd", "4b", 0, 0, 0.5], ["Sb", "8d", 0.7644, 0.25, 0.125]], "relaxed_in": "r²SCAN", "starting_structure": "a calculated one from the Open Quantum Materials Database"}, "values": {"mean_charges_e": {"Zr": 1.53, "Fe": -0.79, "Pd": -1.18, "Sb": -0.55}, "mean_basin_volumes_Å3": {"Zr": 15.1, "Fe": 16.0, "Pd": 21.2, "Sb": 26.4}}, "ground_state": {"method": "r²SCAN", "program": "our DFT code", "energy_above_hull_meV_per_atom": 0, "magnetic_order": "none"}, "notes_on_the_results": {"notes": ["The remaining notes are on the crystal's structure and ground state.", "Without spin–orbit coupling, a narrow gap in r²SCAN of a compound of Sb, Te, Hg or Tl can be too wide as well as too narrow."]}, "run_times": {"this_property": ["Our DFT code, r²SCAN single point with Bader charges (12 atoms, 147 k-points): 38 s on 4 vCPUs (AMD EPYC)."]}}